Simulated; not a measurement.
{"formula": "Zr2Se2S", "space_group": "C2/m", "property": "optical response and colour of a metal", "method": {"name": "r²SCAN", "program": "dft", "known_error": "In our tests on 21 metals, its reflectance near 633 nm missed the measured one by 4 percentage points in the median, but by 19 to 28 in copper, TiN and AuAl₂, and in an earlier test by 38 in VN."}, "notes": ["The spectrum is that of independent particles, without local fields or spin–orbit coupling. The free electrons' damping isn't calculated, but taken as 0.1 eV. The transitions between bands are smeared by 0.1 eV, and their lifetimes, which would smooth peaks and dips, are left out.", "A reflectance is a flat surface's at normal incidence, and the colour is that of its mirror reflection in daylight. They and ε are means over polarisations. The film is free-standing and has that mean ε, and the sunlight is AM1.5G. The sphere is far smaller than the wavelength, and a value for a range is a mean over photon energy. The dip is the lowest clear local minimum from 390 to 750 nm, and its place is only rough.", "The lowest plasmon is taken as the first energy at which ε₁ rises through zero with an ε₂ under 2, or under 5 if that zero is sharp. The strongest peak of energy loss can lie far higher. Over 8 eV ε₁ often grazes zero, so the plasmon can be many eV wide, and another zero could have counted. Its energy hasn't been tested against measurement."], "values": {"unscreened_plasma_energy_of_free_electrons_eV": 3.83, "least_unscreened_plasma_energy_over_polarisations_eV": 2.97, "polarisation_of_plasmon_and_onset": "in the direction in which the crystal conducts best", "lowest_plasmon_eV": 19.49, "interband_onset_eV": null, "reflectance_percent": {"450 nm": 23, "550 nm": 21, "633 nm": 29, "650 nm": 32}, "permittivity_at_633_nm": {"ε1": 0.24, "ε2": 4.5}, "dip_in_reflectance": {"wavelength_nm": 530, "reflectance_percent": 21}, "interband_ε2": {"0.5 eV": 7.2, "0.75 eV": 18, "1 eV": 22, "1.25 eV": 15, "1.5 eV": 7.9, "2 eV": 4.3, "3 eV": 4.8, "5 eV": 8.3}, "colour_CIELAB": {"L*": 55, "a*": 9, "b*": 0, "C*": 9}, "sunlight_absorbed_by_an_opaque_piece_percent": 55, "daylight_through_a_10_nm_film_percent": 65, "width_of_hyperbolic_range_eV": 0.0, "absorption_of_a_small_sphere_in_water_um2_per_um3": {"400 to 700 nm": 21, "700 to 1350 nm": 14}, "mean_interband_ε2_from_800_to_2500_nm": 15}, "structure": {"cell": {"a": 6.399, "b": 11.223, "c": 6.474, "beta": 106.84}, "sites": [["Zr", "2a", 0, 0, 0], ["Zr", "2d", 0, 0.5, 0.5], ["Zr", "4g", 0, 0.3311, 0], ["Se", "8j", 0.2399, 0.1698, 0.2706], ["S", "4i", 0.2629, 0, 0.7654]], "relaxed_in": "r²SCAN", "starting_structure": "a calculated one, made by putting other elements into a structure from the Materials Project or the Crystallography Open Database and relaxing it with the learned potential PET-OMat"}, "ground_state": {"method": "r²SCAN", "program": "dft", "energy_above_hull_meV_per_atom": 20, "magnetic_order": "none"}, "notes_on_the_results": {"notes": ["The free electrons' plasma energy is 3.83 eV (4.2 along b, 4.2 at 40° from a and 3.0 at 23° from c). The plasmon is given for light polarised in the direction in which the crystal conducts best. That polarisation's ε₁ first rises through zero at 1.97 eV, but with an ε₂ of 4.6 that is too damped to count as a plasmon. With such a loss a zero counts only if its width is under a fifth of its energy, and this one's width is 0.91 eV. The lowest zero that is sharp, or has little loss, is the plasmon at 19.49 eV.", "Up to 8 eV, the mean ε₂ of the transitions between bands has local peaks of 23 at 1.0 eV and 9.3 at 4.6 eV. For light polarised in the direction in which the crystal conducts best, the ε₂ of the transitions between bands is already over 1 at 0.3 eV, the lowest energy that is looked at, so no onset is given. A clear window, in which it stays under 1 just above the plasmon, is looked for only where the plasmon lies under 5 eV.", "At 633 nm, by axis, ε is −0.73 + 4.0i at 33° from a, −0.07 + 4.6i along b and 1.5 + 5.1i at 16° from c. Depending on the polarisation, the reflectance runs from 26 to 32%, a contrast of 6 points.", "Between 0.5 and 5 eV, a small sphere of it in water absorbs with its most prominent peak at 1.78 eV, where its cross-section for each volume is 34 μm² per μm³ and ε is −2.9 + 4.6i for the polarisation that absorbs most. The sphere's plasmon needs ε₁ near −3.5 and a small ε₂.", "From 0.54 eV to 0.94 eV, ε₁ is negative for one polarisation and positive for another, and that is the widest of several such stretches. But to count as hyperbolic it has to be larger in size than ε₂ in both, and no such range is 0.05 eV wide. Within that stretch it comes nearest at 0.64 eV, where ε is −34 + 12i at 53° from c and 18 + 23i at 37° from a."]}, "run_times": {"this_property": ["r²SCAN single point with independent-particle optics (10 atoms, 288 k-points, 146 bands, k·p interpolation between the k-points): 47 s on 16 vCPUs (AMD EPYC)."]}}